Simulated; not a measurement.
{"material": "amorphous Al₅₇Zn₃₇Si₆ oxide", "nominal_atomic_percent": {"Al": 24.31, "O": 57.36, "Si": 2.56, "Zn": 15.78}, "how_its_cells_were_made": "The learned potential PET-MAD-S 1.6 cooled 6 melts of about 99 atoms (starting temperature 3100 to 3500 K) at 68 to 76 K/ps, with its pressure corrected to DFT's, to 45% of their starting temperature, and then to 300 K in a few ps. VASP, in r²SCAN+rVV10 without spin, then relaxed each glass's atoms and volume at 0 K. Springs kept the hot anions from pairing. So fast a quench leaves more disorder than a real glass has, and the composition may really crystallise or unmix.", "cell": "Number 5 of 6. One cell's values scatter about the glass's.", "atoms_in_the_cell": {"Al": 24, "O": 57, "Si": 3, "Zn": 15}, "structure": {"method": "A learned potential's quench, last relaxed in r²SCAN+rVV10 by our DFT code.", "cubic_cell_side_angstrom": 10.459, "positions_angstrom": {"Al": [[6.27, 4.23, 7.15], [5.18, 1.16, 6.87], [9.18, 4.58, 5.97], [7.98, 1.6, 7.18], [10.37, 5.67, 9.04], [2.7, 5.7, 6.2], [6.73, 0.45, 9.36], [8.06, 3.89, 2.21], [10.37, 9.99, 5.62], [3.57, 5.09, 3.25], [5.09, 7.0, 7.13], [0.42, 1.12, 2.73], [10.24, 2.18, 5.71], [1.34, 8.86, 8.44], [2.99, 9.02, 5.97], [10.36, 6.89, 6.61], [3.99, 8.23, 9.84], [9.16, 8.44, 9.04], [6.18, 6.33, 2.56], [7.44, 6.46, 5.21], [1.73, 6.43, 1.09], [3.42, 0.83, 9.45], [4.98, 0.03, 1.3], [8.32, 8.68, 3.42]], "O": [[6.79, 6.56, 0.92], [9.63, 0.59, 1.67], [6.83, 0.22, 7.22], [3.5, 7.38, 6.47], [5.04, 0.79, 8.78], [4.92, 5.29, 7.05], [3.2, 4.6, 4.9], [4.36, 10.05, 2.89], [7.15, 4.53, 8.68], [4.15, 3.55, 2.57], [0.62, 7.56, 1.86], [7.36, 3.45, 0.61], [0.11, 9.34, 9.59], [5.44, 1.75, 4.88], [6.37, 2.54, 7.05], [6.54, 0.62, 0.75], [7.23, 4.74, 5.68], [2.97, 7.0, 0.02], [10.25, 3.77, 4.8], [6.55, 7.49, 6.3], [7.26, 7.23, 3.65], [9.49, 4.87, 1.97], [3.74, 2.31, 6.84], [1.27, 6.58, 5.47], [7.89, 1.86, 9.04], [4.64, 4.5, 10.1], [4.55, 6.47, 3.01], [7.26, 10.03, 3.67], [9.3, 8.28, 7.26], [8.59, 8.49, 1.68], [0.97, 2.71, 2.08], [2.01, 5.42, 2.5], [1.37, 9.45, 6.7], [9.94, 5.32, 7.4], [5.05, 8.96, 0.51], [0.98, 7.13, 8.19], [8.88, 2.97, 6.62], [5.16, 7.42, 8.81], [4.39, 10.07, 6.09], [2.9, 9.51, 9.11], [8.11, 2.5, 3.23], [3.72, 1.09, 0.7], [0.17, 0.93, 4.47], [1.18, 2.33, 6.69], [9.53, 3.93, 9.61], [2.41, 9.06, 4.3], [9.21, 6.83, 9.77], [2.71, 1.37, 3.79], [1.13, 5.23, 10.32], [2.38, 4.54, 7.63], [6.64, 4.65, 2.89], [2.39, 2.19, 9.05], [9.15, 6.31, 5.33], [7.64, 9.31, 9.34], [1.62, 10.3, 2.17], [9.36, 0.6, 6.55], [9.8, 8.78, 4.42]], "Si": [[7.99, 3.43, 9.56], [2.79, 10.29, 3.3], [2.38, 2.85, 7.56]], "Zn": [[0.93, 7.61, 3.82], [3.68, 2.65, 4.87], [5.97, 5.84, 9.77], [7.54, 9.01, 6.92], [0.23, 3.61, 0.62], [5.41, 3.72, 1.16], [3.01, 5.13, 9.43], [2.87, 2.31, 1.93], [5.58, 10.31, 4.48], [10.45, 9.36, 1.11], [6.7, 3.08, 4.42], [0.57, 4.44, 3.3], [6.96, 8.49, 0.55], [7.85, 0.85, 2.24], [9.08, 6.63, 1.25]]}}, "density": {"method": "The volume that VASP's r²SCAN+rVV10 gave after the learned potential's quench.", "known_error": "It was 4% from the measured density (root mean square) in 45 oxide glasses and dense films.", "g_per_cm3": 3.81}, "thermal_conductivity": {"method": "Calculated by the harmonic theory of Allen and Feldman, in r²SCAN+rVV10 without spin, by our plane-wave PAW DFT code. That relaxed the cell's atoms again at its volume, to 0.003 eV/Å, and found its force constants by perturbation theory, at 500 eV and Γ. They were interpolated to 4×4×4 wavevectors, with the long-ranged forces of the Born charges. A mode's diffusivity sums its couplings to the others by the heat flux, and we gave that sum's delta function a Gaussian's standard deviation of 1.3 meV, which is four spacings of the lower half of the modes. The modes have Bose–Einstein statistics, and the structure is frozen at every temperature. Anharmonicity, the long free paths of sound waves, any electrons' heat and a film's interfaces are left out.", "known_error": "It usually reads low, and it failed its check on films. For about 55 bulk oxide glasses at room temperature, it gave a median 0.8 of the measured value, and 0.65 to 1.1 for eight in ten. About a quarter of those were measured as diffusivities, which we multiplied by our own heat capacities. For 19 oxide and nitride films the median was 0.8 too, but that range was 0.5 to 1.6, and it predicted the changes between one laboratory's films no better than assuming none. In–Zn and In–Ga–Zn oxides read 0.45 to 0.75, and no oxide of Hf or Zr could be checked. Other temperatures are nearly unchecked, and the cold values can be much lower still, as Si₃N₄'s was at 100 K.", "at_300_k_w_per_m_k": 1.01, "along_x_y_and_z_at_300_k_w_per_m_k": [1.11, 0.951, 0.955], "by_temperature_w_per_m_k": {"100 K": 0.469, "150 K": 0.674, "200 K": 0.822, "250 K": 0.929, "300 K": 1.01, "400 K": 1.11, "500 K": 1.17, "600 K": 1.2}}, "dielectric_response": {"method": "Perturbation theory in r²SCAN+rVV10 by our DFT code, on a shifted 2×2×2 mesh, with the ions' part from the harmonic modes at Γ. One soft mode can dominate that part in a cell.", "known_error": "These weren't themselves checked against measurements. In 356 oxide cells both constants were a median 2% above those of a method in VASP, whose static constant erred by about 25% against measured oxides. That one was 1.6 to 1.8 times too high for five of nine films with much La or Zr, and only 0.4 to 0.6 of the four highest measured constants, those of Nb₂O₅, SrTa₂O₆, LaLuO₃ and a bismuth borate.", "electronic_dielectric_constant": 3.04, "static_dielectric_constant": 9.34, "mean_born_charges_e": {"Al": 2.72, "O": -1.85, "Si": 3.21, "Zn": 2.06}}, "run_times": ["r²SCAN+rVV10 relaxation, perturbation theory with a field and Allen–Feldman sums in our DFT code (99 atoms): 383 s on 16 vCPUs (AMD EPYC)."]}